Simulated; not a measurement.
{"formula": "BaPdZn3", "space_group": "Pm-3m", "property": "optical response and colour of a metal", "method": {"name": "r²SCAN", "program": "dft", "known_error": "In our tests on 21 metals, its reflectance near 633 nm missed the measured one by 4 percentage points in the median, but by 19 to 28 in copper, TiN and AuAl₂, and in an earlier test by 38 in VN."}, "notes": ["The spectrum is that of independent particles, without local fields or spin–orbit coupling. The free electrons' damping isn't calculated, but taken as 0.1 eV. The transitions between bands are smeared by 0.1 eV, and their lifetimes, which would smooth peaks and dips, are left out.", "A reflectance is a flat surface's at normal incidence, and the colour is that of its mirror reflection in daylight. They and ε are means over polarisations. The film is free-standing and has that mean ε, and the sunlight is AM1.5G. The sphere is far smaller than the wavelength, and a value for a range is a mean over photon energy.", "The lowest plasmon is taken as the first energy at which ε₁ rises through zero with an ε₂ under 2, or under 5 if that zero is sharp. The strongest peak of energy loss can lie far higher."], "structure": {"cell": {"a": 4.891}, "sites": [["Ba", "1a", 0, 0, 0], ["Pd", "1b", 0.5, 0.5, 0.5], ["Zn", "3c", 0, 0.5, 0.5]], "relaxed_in": "r²SCAN", "starting_structure": "a calculated one from the Alexandria database"}, "values": {"unscreened_plasma_energy_of_free_electrons_eV": 3.15, "lowest_plasmon_eV": 1.17, "interband_onset_eV": null, "width_of_clear_window_above_plasmon_eV": 0.0, "reflectance_percent": {"450 nm": 55, "550 nm": 53, "633 nm": 43, "650 nm": 42}, "permittivity_at_633_nm": {"ε1": 11, "ε2": 14}, "interband_ε2": {"0.5 eV": 42, "0.75 eV": 21, "1 eV": 4.9, "1.25 eV": 4.6, "1.5 eV": 11, "2 eV": 15, "3 eV": 9.8, "5 eV": 5.1}, "colour_CIELAB": {"L*": 77, "a*": -7, "b*": -4, "C*": 8}, "sunlight_absorbed_by_an_opaque_piece_percent": 50, "daylight_through_a_10_nm_film_percent": 22, "absorption_of_a_small_sphere_in_water_um2_per_um3": {"400 to 700 nm": 16, "700 to 1350 nm": 9.8}, "mean_interband_ε2_from_800_to_2500_nm": 15}, "ground_state": {"method": "r²SCAN", "program": "dft", "energy_above_hull_meV_per_atom": 74, "magnetic_order": "none"}, "notes_on_the_results": {"notes": ["With the transitions between bands, the lowest plasmon lies at 1.17 eV, where the mean ε₁ rises through zero and ε₂, with the free electrons' part, is 4.7. With such a loss a zero counts only if its width is under a fifth of its energy, and this one's width is 0.20 eV, which depends on the assumed damping.", "Up to 8 eV, the mean ε₂ of the transitions between bands has local peaks of 23 at 2.3 eV and 7.7 at 4.6 eV. It is already over 1 at 0.3 eV, the lowest energy that is looked at, so no onset is given. It is over 1 at the plasmon, so no clear window, in which it would stay under 1, opens there.", "Between 0.5 and 5 eV, a small sphere of it in water absorbs with its most prominent peak at 1.10 eV, where its cross-section for each volume is 25 μm² per μm³ and ε is −3.4 + 4.7i. By 5 eV that cross-section has risen further, to 100. The sphere's plasmon needs ε₁ near −3.5 and a small ε₂."]}, "run_times": {"this_property": ["r²SCAN single point with independent-particle optics (5 atoms, 500 k-points, 77 bands, k·p interpolation between the k-points): 20 s on 4 vCPUs (Intel Xeon)."]}}